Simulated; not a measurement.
{"formula": "Ce3Pd4Si4", "space_group": "Immm", "property": "a calculation that gave no result", "of": {"calculation": "small strains"}, "method": {"name": "small strains, for the crystal as relaxed in r²SCAN", "program": "The DFT code for the ground state"}, "notes": ["The remaining notes are on the crystal's structure and ground state.", "r²SCAN leaves the 4f electron of trivalent Ce at the Fermi level, which can make an insulator a metal. A partly filled 4f shell has several states in r²SCAN, and a calculation can end in one that is up to 0.1 eV per atom above the lowest.", "r²SCAN can give a metal moments that are too large, or that the real one lacks, and can choose the wrong order."], "structure": {"cell": {"a": 4.174, "b": 4.253, "c": 24.52}, "sites": [["Ce", "2a", 0, 0, 0], ["Ce", "4j", 0.5, 0, 0.3535], ["Pd", "4i", 0, 0, 0.2488], ["Pd", "4j", 0.5, 0, 0.0981], ["Si", "4i", 0, 0, 0.4513], ["Si", "4j", 0.5, 0, 0.1974]], "relaxed_in": "r²SCAN", "starting_structure": "a calculated one from the Materials Project"}, "ground_state": {"method": "r²SCAN", "program": "dft", "energy_above_hull_meV_per_atom": 0, "magnetic_order": "antiferromagnetic"}, "notes_on_the_results": {"notes": ["A strained cell's electrons did not reach self-consistency."]}, "run_times": {"this_calculation": ["r²SCAN relaxation in a fixed cell for the elastic constants, with its SCF unconverged, 15 runs (22 atoms, 256 k-points, spin-polarised): 15 to 40 min each on 16 vCPUs (AMD EPYC), summing to 6.5 h.", "r²SCAN relaxation in a fixed cell for the elastic constants, 4 runs (22 atoms, 256 k-points, spin-polarised): from 24 min to 39 min (both of those: 6 steps) on 16 vCPUs (AMD EPYC), summing to 2.1 h.", "Together these used 137 vCPU-hours."]}}